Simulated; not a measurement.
{"formula": "CaZnGe", "space_group": "P-6m2", "property": "surface energy and work function", "of": {"face": "(0 0 0 1)", "termination": "half a plane of Ca, with ZnGe at 2.14 Å beneath it as cut"}, "method": {"name": "r²SCAN on a slab", "program": "dft", "known_error": "In our r²SCAN tests, work functions were 0.2 eV too low on average and up to 0.7 (37 faces of 16 crystals), and five elements' mean surface energies within 21% of measurement; compounds' are untested."}, "notes": ["The surface stress is rough: in our test on one face of a metal, it went from 0.8 to 1.9 N/m with the mesh and the thickness.", "The cut leaves half of one plane on each side, and a face that ends in a whole plane can have very different values.", "The cut breaks 19.4 Ca–Ge (3.27 Å) and 19.4 Ca–Zn (3.23 Å) bonds per nm², for the two new faces together.", "The slab is bare and stoichiometric. A learned potential (PET-OMat) chose its cut and starting positions, from which r²SCAN relaxed it. A reconstruction may have been missed, and no other thickness was tried."], "caution": "The crystal's structure or ground state is in some doubt; see the notes after the results.", "structure": {"cell": {"a": 4.229, "c": 12.68}, "sites": [["Ca", "1a", 0, 0, 0], ["Ca", "2g", 0, 0, 0.3347], ["Zn", "1d", "1/3", "2/3", 0.5], ["Zn", "2i", "2/3", "1/3", 0.1663], ["Ge", "1f", "2/3", "1/3", 0.5], ["Ge", "2h", "1/3", "2/3", 0.1718]], "relaxed_in": "r²SCAN", "starting_structure": "a calculated one from the Open Quantum Materials Database", "slab": {"atoms": 18, "thickness_A": 12.7, "surface_cell": {"a": 4.23, "b": 7.33, "gamma": 90.0}}}, "values": {"surface_energy_J_per_m2": 0.9, "work_function_eV": 1.62, "tensile_surface_stress_averaged_over_directions_N_per_m": -1.1, "outer_atoms_move_out_from_slab_middle_A": {"Ca": -0.54}}, "ground_state": {"method": "r²SCAN", "program": "dft", "energy_above_hull_meV_per_atom": 19, "magnetic_order": "none"}, "notes_on_the_results": {"notes": ["Another cut of this face gives 1.16 J/m², as the mean of its two sides.", "The remaining notes are on the crystal's structure and ground state.", "The crystal lies 19 meV per atom above another structure of this formula, one from the Materials Project in space group P6_3/mmc."]}, "run_times": {"this_property": ["The learned potential PET-OMat, first guess at the structure, which DFT may not use (9 atoms): 7 s on 4 vCPUs (AMD EPYC).", "The learned potential PET-OMat, screening and relaxations of candidate slabs, 3 runs (at most 112 atoms): from 65 s (1 face) to 6.0 min (13 faces) on 16 vCPUs (AMD EPYC), summing to 8.8 min.", "r²SCAN relaxation in a fixed cell, 6 runs (cell with vacuum): from 11 s (9 atoms, 81 k-points, 5 steps) to 4.6 min (54 atoms, 18 k-points, 6 steps) on 16 vCPUs, summing to 7.9 min.", "r²SCAN single point, 4 runs (9 atoms): from 23 s (169 k-points, cell with vacuum) to 3.5 min (1,235 k-points) on 4 vCPUs (Intel Xeon), summing to 6.3 min.", "r²SCAN single point, 7 runs: from 30 s (18 atoms, 624 k-points) to 2.4 min (18 atoms, 702 k-points) on 16 vCPUs, summing to 8.1 min.", "Together these used 7.0 vCPU-hours.", "These runs were for 6 cuts of its faces together."]}}